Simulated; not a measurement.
{"formula": "Zr2GaAl2", "space_group": "Fdd2", "property": "orbital make-up of the electronic states", "method": {"name": "r²SCAN, with Löwdin's projections of the states", "program": "our DFT code", "known_error": "In our tests on 61 crystals, our DFT code and VASP agreed within 0.05 eV on a centre and 1 point on a share nine times in ten, but another choice of orbitals often changes a share by 10 to 60% of itself, and typically moves a centre by 0.1 eV, or by 0.3 for an early metal's d and 0.7 for a metal's p."}, "notes": ["Our DFT code projects the states on free atoms' orbitals, made orthogonal by Löwdin's method, and our own script averages over energy, so counts and shares are approximate.", "A shell's centre is the mean energy of the middle 80% of its filled states, over all its element's atoms, and its marks are the means around their 10% and 90% points. Its count includes its share of the bonds, so a formally empty shell has one too.", "Energies are from the Fermi level, and states are counted down to −17 eV. A shell may have gaps between its marks, so its centre is a mean and needn't be a level. Weight in a distant band can pull a mark far out, and the centre too.", "Densities of states are of both spins, and are converged to about 5%, except beside narrow peaks and in dips. Those at the Fermi level are averaged over about 0.1 eV, so beside a steep edge they take in its tail.", "The rest of the states lies in shells that aren't named, such as most elements' outer s, or in no orbital, as between the atoms. Most metals' empty p shells aren't projected on, so their neighbours' counts and shares take in part of that weight."], "structure": {"cell": {"a": 9.567, "b": 13.722, "c": 5.604}, "sites": [["Zr", "16b", 0.0682, 0.1972, 0], ["Ga", "8a", 0, 0, 0.127], ["Al", "16b", 0.0683, 0.1137, 0.5022]], "relaxed_in": "r²SCAN", "starting_structure": "a calculated one, made by putting other elements into a structure from the Materials Project or the Crystallography Open Database and relaxing it with the learned potential PET-OMat"}, "values": {"filled_shells": {"Zr 4d": {"electrons_per_atom": 3.2, "centre_eV": -1.56, "lower_mark_eV": -4.7, "upper_mark_eV": -0.3}, "Ga 4s": {"electrons_per_atom": 1.0, "centre_eV": -6.71, "lower_mark_eV": -8.9, "upper_mark_eV": -3.0}, "Ga 4p": {"electrons_per_atom": 2.3, "centre_eV": -3.05, "lower_mark_eV": -6.4, "upper_mark_eV": -1.0}, "Al 3p": {"electrons_per_atom": 2.2, "centre_eV": -2.8, "lower_mark_eV": -7.2, "upper_mark_eV": -0.7}}, "states_at_the_fermi_level_per_eV_per_atom": 0.43, "mean_states_per_eV_per_atom_in_ranges_from_the_fermi_level": {"−1.5 to 0 eV": 0.76, "−0.3 to 0 eV": 0.65, "0 to 0.3 eV": 0.33, "0 to 1.5 eV": 0.39}, "shares_at_the_fermi_level_percent": {"Zr 4d": 76, "Al 3p": 13, "Ga 4p": 5, "the rest": 5}, "states_at_the_fermi_level_per_eV_per_atom_of_its_element": {"Zr 4d": 0.8, "Ga 4s": 0.01, "Ga 4p": 0.11, "Al 3p": 0.14}}, "ground_state": {"method": "r²SCAN", "program": "our DFT code", "energy_above_hull_meV_per_atom": 46, "magnetic_order": "none"}, "notes_on_the_results": {"notes": ["Within 1.5 eV of the Fermi level the density of states, per eV and atom and averaged over about 0.1 eV, is highest (1.01) at −1.40 eV. It stays above half of that from −2.28 to −1.02 eV, which reaches beyond those 1.5 eV. Within 1.5 eV of the Fermi level it is lowest (0.17) at +0.70 eV."]}, "run_times": {"this_property": ["Our DFT code, r²SCAN single point with density of states (10 atoms, 8×8×8 k-mesh, 15×15×15 k-mesh for the density of states): 61 s on 16 vCPUs (AMD EPYC)."]}}